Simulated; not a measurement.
{"formula": "Al2O3", "space_group": "C2/m", "property": "elastic stiffness", "method": {"name": "r²SCAN, from the stresses under strains of about 1% with the atoms relaxed, at 0 K", "program": "dft", "known_error": "In our tests of r²SCAN on semiconductors and insulators without moments, the bulk modulus was typically 6% from the measured one (167 crystals), and the shear modulus 4%, mostly too high (57)."}, "notes": ["The constants are the independent ones, in Voigt's notation, with x along a and y in the plane of a and b.", "The first three moduli are a polycrystal's, as Hill's means of Reuss's and Voigt's bounds, and they give the sound speeds and the Debye temperature. The hydrostatic bulk modulus is a single crystal's, in the limit of zero pressure. The minimum conductivity is Cahill's estimate of what vibrations alone would carry in the same solid fully disordered, at high temperature, and isn't the crystal's.", "An elastically stable crystal can still have unstable vibrations.", "The remaining notes are on the crystal's structure and ground state.", "A real form can lie above another if it is made at high pressure or temperature. DFT can also misrank two forms, as r²SCAN puts rutile above anatase, and hcp Co above bcc.", "The gap in r²SCAN is typically 20 to 30% too narrow, by our tests."], "structure": {"cell": {"a": 11.807, "b": 2.909, "c": 5.62, "beta": 104.06}, "sites": [["Al", "4i", 0.0904, 0, 0.2957], ["Al", "4i", 0.342, 0, 0.1828], ["O", "4i", 0.1606, 0, 0.6089], ["O", "4i", 0.1734, 0, 0.067], ["O", "4i", 0.4951, 0, 0.7572]], "relaxed_in": "r²SCAN", "starting_structure": "a measured one from the Crystallography Open Database"}, "values": {"bulk_modulus_GPa": 205, "shear_modulus_GPa": 113, "young_modulus_GPa": 287, "poisson_ratio": 0.27, "elastically_stable": true, "elastic_constants_GPa": {"C11": 298, "C12": 123, "C13": 148, "C22": 428, "C23": 70.7, "C33": 446, "C44": 82.2, "C55": 113, "C66": 133, "C15": -30.5, "C25": 15.9, "C35": 17.2, "C46": 22.7}, "density_g_per_cm3": 3.62, "hydrostatic_bulk_modulus_GPa": 204, "bulk_modulus_bounds_GPa": [204, 206], "shear_modulus_bounds_GPa": [106, 121], "universal_anisotropy_index": 0.73, "bulk_over_shear_modulus": 1.81, "young_moduli_along_x_y_z_GPa": [211, 370, 362], "linear_compressibilities_along_x_y_z_per_TPa": [2.1, 1.51, 1.3], "longitudinal_sound_speed_km_per_s": 9.92, "transverse_sound_speed_km_per_s": 5.6, "mean_sound_speed_km_per_s": 6.23, "debye_temperature_K": 880, "minimum_lattice_thermal_conductivity_W_per_m_K": 2.6}, "measured": ["Measured on Al2O3 (phase not stated): Debye temperature 1034 K (300 K, from elastic constants).", "Measured on Al2O3 (α-Al2O3, R-3c): Debye temperature 1024.8 K (300 K, from elastic constants, Hill average of single-crystal constants, ultrasonic pulse).", "Measured on Al2O3 (α, R-3c): Debye temperature 1050 K (approximate value).", "Measured on Al2O3 (phase not stated): Poisson's ratio 0.23 (ceramic, high-density).", "Measured on Al2O3 (phase not stated): Poisson's ratio 0.23.", "Measured on Al2O3 (hexagonal, R-3c): Poisson's ratio 0.26 (ceramic).", "Measured on Al2O3 (rhombohedral, R-3c): Young's modulus 400 GPa (ceramic, 293 K).", "Measured on Al2O3 (phase not stated): Young's modulus 370 GPa (>99.8% purity).", "Measured on Al2O3 (R-3c): Young's modulus 390 GPa (99.5% Al2O3 ceramic).", "Measured on Al2O3 (phase not stated): bulk modulus 255 GPa.", "Measured on Al2O3 (R-3c): bulk modulus 239 GPa (powder, X-ray diffraction under hydrostatic compression).", "Measured on Al2O3 (phase not stated): bulk modulus 252 GPa (300 K).", "Measured: density 3600 kg/m³ (θ, approximate value).", "Measured on Al2O3 (corundum, R-3c): longitudinal speed of sound 10.84 km/s.", "Measured on Al2O3 (corundum, R-3c): longitudinal speed of sound 10.84 km/s (isotropic polycrystalline average).", "Measured on Al2O3 (corundum, R-3c): longitudinal speed of sound 11 km/s (mean value for mineral).", "Measured on Al2O3 (phase not stated): shear modulus 148 GPa (ceramic).", "Measured on Al2O3 (phase not stated): shear modulus 159 GPa (ceramic, 99.9% alumina, commercial grade, sonic method).", "Measured on Al2O3 (α, R-3c): shear modulus 150 GPa (long fibre, about 10 um diameter).", "Measured on Al2O3 (α-corundum structure, R-3c): transverse speed of sound 6.37 km/s (polycrystal, bulk density 3.972 g/cm3).", "Measured on Al2O3 (α, R-3c): transverse speed of sound 6.43 km/s (isotropic average).", "Measured on Al2O3 (phase not stated): transverse speed of sound 6163 m/s, or 6.163 km/s (ceramic)."], "ground_state": {"method": "r²SCAN", "program": "dft", "energy_above_hull_meV_per_atom": 20, "magnetic_order": "none"}, "notes_on_the_results": {"notes": ["The remaining notes are on the crystal's structure and ground state.", "The crystal lies 20 meV per atom above another structure of this formula, a measured one (COD 2300448) in space group R-3c."]}, "run_times": {"this_property": ["r²SCAN relaxation in a fixed cell for the elastic constants, 9 runs (10 atoms, 200 k-points): from 5 s to 23 s (both of those: 5 steps) on 16 vCPUs, summing to 2.2 min."]}}